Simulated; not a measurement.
{"formula": "K2MoO4", "space_group": "C2/m", "property": "dielectric response", "method": {"name": "r²SCAN perturbation theory, at 0 K", "program": "dft", "known_error": "In our tests against measurements, in r²SCAN, electronic permittivities under 5, in transition metals' compounds, were typically 10% off (4 crystals), and static ones under 20 were 4% off (85, mostly measured at room temperature)."}, "notes": ["The indices and the reflectance, at normal incidence, hold well below the gap and above the vibrations, and the polarisability is by Clausius and Mossotti's relation. A single permittivity is a mean over directions, and the single index and the reflectance follow from the mean electronic permittivity. The principal indices are listed lowest first, and the birefringence is their spread.", "Tensors have x along a and y in the plane of a and b, and a Born tensor is that of the atom at its site's listed position, with a row for each direction of the field. An element's sites are numbered in the structure's order.", "The listed frequencies are harmonic, at Γ and transverse, with each degenerate set given once. Stability away from Γ wasn't calculated.", "The remaining notes are on the crystal's structure and ground state.", "In a wide-gap oxide of Ti, V, Nb, Ta, Mo or W, the gap in r²SCAN is typically 0 to 15% below the measured edge of absorption, by our tests."], "values": {"static_permittivity": 7.2, "electronic_permittivity": 2.6, "ionic_permittivity": 4.6, "refractive_index": 1.61, "principal_refractive_indices": [1.609, 1.611, 1.618], "birefringence": 0.01, "reflectance_below_the_gap": 0.055, "electronic_polarisability_Å3_per_formula_unit": 10.5, "static_permittivity_tensor": [[5.76, 0, -0.18], [0, 10.8, 0], [-0.18, 0, 5.01]], "electronic_permittivity_tensor": [[2.59, 0, 0], [0, 2.62, 0], [0, 0, 2.59]], "born_charges_e": [{"site": "K1", "mean": 1.29, "tensor": [[1.25, 0, 0.12], [0, 1.34, 0], [0.21, 0, 1.27]]}, {"site": "K2", "mean": 1.21, "tensor": [[1.28, 0, -0.13], [0, 1.12, 0], [-0.2, 0, 1.23]]}, {"site": "Mo", "mean": 3.27, "tensor": [[3.24, 0, 0.07], [0, 3.29, 0], [0.05, 0, 3.28]]}, {"site": "O1", "mean": -1.44, "tensor": [[-1.98, 0, -0.84], [0, -0.79, 0], [-0.92, 0, -1.56]]}, {"site": "O2", "mean": -1.44, "tensor": [[-2.17, 0, 0.76], [0, -0.74, 0], [0.81, 0, -1.41]]}, {"site": "O3", "mean": -1.44, "tensor": [[-0.81, 0.06, 0], [0.13, -2.11, -0.87], [0.03, -0.82, -1.4]]}], "infrared_active_frequencies_cm-1": [55, 92, 101, 128, 129, 145, 159, 165, 168, 310, 322, 331, 334, 349, 833, 833, 843, 909], "permittivity_that_each_adds": [1.81, 0.01, 0.1, 0.72, 0.43, 0.33, 0.38, 0.22, 0.01, 0.02, 0.1, 0.02, 0.05, 0.0, 0.13, 0.14, 0.13, 0.0], "other_optical_frequencies_cm-1": [45, 58, 74, 74, 80, 109, 117, 131, 137, 153, 169, 178, 313, 319, 336, 347, 372, 832, 834, 863, 910], "highest_polar_longitudinal_frequency_cm-1": 912}, "structure": {"cell": {"a": 12.344, "b": 6.052, "c": 7.513, "beta": 115.57}, "sites": [["K", "4i", 0.01, 0, 0.2352], ["K", "4i", 0.3443, 0, 0.2521], ["Mo", "4i", 0.3246, 0, 0.7751], ["O", "4i", 0.1682, 0, 0.6188], ["O", "4i", 0.4122, 0, 0.6405], ["O", "8j", 0.1422, 0.2616, 0.0746]], "relaxed_in": "r²SCAN", "starting_structure": "a measured one from the Crystallography Open Database"}, "measured": ["The measured static permittivity is 6.37, at room temperature, by microwave dielectric resonance, on a polycrystal (Ji et al., Journal of the European Ceramic Society, 2021).", "A static permittivity can change greatly with temperature where a phonon is soft."], "ground_state": {"method": "r²SCAN", "program": "dft", "energy_above_hull_meV_per_atom": 0, "magnetic_order": "none"}, "notes_on_the_results": {"notes": ["Of the 4.60 that the ions add to the mean permittivity, 1.81 comes from the vibration at 55 cm⁻¹ (kinetic energy 70% O and 26% K), 0.72 from that at 128 cm⁻¹ (47% K, 43% O and 10% Mo) and 0.43 from that at 129 cm⁻¹ (64% K and 29% O). The polar vibrations' mean frequency, weighted by what each adds and taken over inverse squares, is 79 cm⁻¹.", "The lowest optical vibration's kinetic energy is 46% K, 37% O and 17% Mo, and the highest one's 100% O.", "The structure's symmetry forbids piezoelectricity."]}, "run_times": {"this_property": ["r²SCAN DFPT Γ-point phonons, permittivity and Born charges with their ground state (14 atoms, 36 k-points, further k-points of its own for the field's response): 3.7 min on 4 vCPUs (AMD EPYC 7R43)."]}}